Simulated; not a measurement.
{"formula": "SrMnFeAs2", "space_group": "I-4m2", "property": "magnetic ground state among collinear orders", "method": {"name": "r²SCAN", "program": "dft", "known_error": "On metals of V to Ni other than oxides and halides in our tests, it told rightly whether a magnet has a net moment or is an antiferromagnet in 82 of 96, made strong magnets' net moments 14% too large on average, and gave moments to 13 of 22 that have no magnetic order. Its competing phases and elements may have used one too. Put on one zero, their energies agreed within 0.13 meV per atom in nine of ten, but about one magnetic run in fifty ended in another state."}, "notes": ["The moments are spins alone, and a site's is that within a sphere whose radius is about 0.4 of its atom's shortest bond.", "r²SCAN puts the magnetic metals Cr, Fe and Co too low in energy beside many of their compounds, so one that has been made can seem unstable, most of all where that element is among its competing phases.", "r²SCAN can give a metal moments that are too large, or that the real one lacks, and can choose the wrong order."], "caution": "Some of these results are doubtful; see the notes after them.", "structure": {"cell": {"a": 3.996, "c": 13.025}, "sites": [["Sr", "2a", 0, 0, 0], ["Mn", "2c", 0, 0.5, 0.25], ["Fe", "2d", 0, 0.5, 0.75], ["As", "4e", 0, 0, 0.3637]], "relaxed_in": "r²SCAN", "starting_structure": "a calculated one from the Alexandria database"}, "values": {"magnetic_order": "antiferromagnetic", "kind_of_order_is_decided_in_this_method": true, "net_moment_μB_per_formula_unit": 0.0, "site_moments_μB": {"Mn": [3.59, -3.59], "Fe": [2.99, -2.99], "As": [0.06, -0.06, 0.0]}, "list_of_orders": [{"order": "the ground state's order (spins opposed in 3/4 of the Fe–Mn pairs at 2.83 Å and all at 6.51 Å)", "energy_meV_per_magnetic_atom": -257}, {"order": "Fe opposed to Mn (spins opposed in all of the Fe–Mn pairs at 2.83 Å and all at 6.51 Å)", "energy_meV_per_magnetic_atom": -228}, {"order": "spins opposed in all of the Fe–Mn pairs at 2.83 Å and none at 6.51 Å", "energy_meV_per_magnetic_atom": -213}, {"order": "spins opposed in half of the Fe–Mn pairs at 2.83 Å and none at 6.51 Å", "energy_meV_per_magnetic_atom": -196}, {"order": "parallel spins", "energy_meV_per_magnetic_atom": 0}]}, "ground_state": {"method": "r²SCAN", "program": "dft", "energy_above_hull_meV_per_atom": 39}, "notes_on_the_results": {"notes": ["By their coarse meshes of k-points, the list's energies can be several meV off.", "Spins are opposed in 3/4 of the Fe–Mn pairs at 2.83 Å and in half of the Fe–Fe pairs at 4.00 Å.", "This is the lowest state found from 19 collinear starts. The list's distances and energies, per Mn or Fe atom, are from rougher runs with fewer k-points, on one structure close to the final one. With the two compared states relaxed and with the full k-points, this state lies 254 meV per Mn or Fe atom below parallel spins. The list leaves out further states, from −189 up.", "In its magnetic order, a distortion strains the crystal by up to 1.5% and shifts atoms by up to 0.08 Å, which is averaged out in the structure that is given.", "The ground state's bands, in r²SCAN, touch or overlap only slightly, and that functional can close a real gap."]}}